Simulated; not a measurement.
{"material": "amorphous Ga₀.₅Ge₀.₅O₁.₅N₀.₁₇ on 4H-SiC", "family": "amorphous insulators on GaN and silicon carbide", "design": {"channel": "4H-SiC", "host": "Ge", "guest": "Ga", "share": 0.5, "nitrogen": 0.1}, "what": "one periodic stack of amorphous Ga₀.₅Ge₀.₅O₁.₅N₀.₁₇ and 4H-SiC(0001), with two interfaces", "formula": "Ga21C120Ge21H24N9O72Si120", "method": "Quenched from the melt with the learned potential PET-MAD, and partly relaxed in r²SCAN with the channel's inner planes held. The barriers use this stack's line-up, HSE06 edges for the channel, and dielectric-dependent PBE0 edges for the vibrating glass. The channel is two mirrored halves, whose backs are capped with hydrogen and face each other across a gap.", "check_against_measurements": {"summary": "Barriers for holes were compared with 18 photoemission values from three groups, mostly of simple oxides on GaN. A change of insulator within one group's values was 0.63 eV off, against 1.03 eV for predicting no change, but among the metal oxides alone it was hardly better than predicting no change. Barriers for electrons failed the same check (1.6 eV off, no better than no change), and oxynitrides, the interface's own dipole and the other properties are unchecked.", "properties": {"barrier for holes": {"bar": "missed, with an error in a change of 0.63 eV, where 0.5 was allowed and predicting no change gives 1.03", "least_change_taken_as_resolved": "0.65 eV"}}, "failed": {"barrier for electrons": "an error in a change of 1.63 eV, against a bar of 0.50 and 1.60 for predicting no change"}}, "caveats": ["By our own rule, a cell is partly crystallised if its cations' strongest Bragg peak is over half a perfect crystal's. Glassy ones have 0.15 to 0.4 of it, and some lie between.", "The hybrid's gaps of these glasses can miss those of real films by about 2 eV either way. Silica's is 9.9 eV against a measured 8.9 (Afanas'ev and Stesmans, 2000), and MgO's barriers on GaN are 2.3 eV for holes and 0.1 for electrons, against a measured 1.2 and 2.8 (Supardan and colleagues, 2019)."], "caution": "Some of these results are doubtful; see the notes after them.", "quench_ps": 13.8, "partly_crystallised": false, "strongest_bragg_peak_of_the_cations": 0.221, "barriers_ev": {"electrons": -0.855, "holes": 2.651}, "r2scan_gap_at_one_k_point_ev": 0.055, "largest_force_left_ev_angstrom": 0.909, "structure_from_learned_potential": {"lattice_angstrom": [[9.228, 5.328, 0.0], [-9.228, 5.328, 0.0], [0.0, 0.0, 46.964]], "sites_fractional": [["Si", 0.9946, 0.4986, 0.583], ["Si", 0.1636, 0.8364, 0.5834], ["Si", 0.9956, 0.0074, 0.5854], ["Si", 0.1633, 0.3379, 0.5827], ["Si", 0.3273, 0.6691, 0.5823], ["Si", 0.3288, 0.1639, 0.585], ["Si", 0.4977, 0.4996, 0.5849], ["Si", 0.6581, 0.8288, 0.5854], ["Si", 0.4927, 0.0027, 0.5843], ["Si", 0.6674, 0.3339, 0.585], ["Si", 0.8329, 0.6689, 0.5847], ["Si", 0.8301, 0.1674, 0.5828], ["C", 0.1602, 0.6676, 0.5697], ["C", 0.3283, 0.0004, 0.5693], ["C", 0.165, 0.1695, 0.5707], ["C", 0.332, 0.5029, 0.5701], ["C", 0.4961, 0.8357, 0.5705], ["C", 0.4974, 0.3317, 0.5717], ["C", 0.665, 0.6663, 0.5708], ["C", 0.8268, 0.9983, 0.5708], ["C", 0.6634, 0.1662, 0.5703], ["C", 0.8306, 0.502, 0.5699], ["C", 0.9975, 0.839, 0.5712], ["C", 0.9956, 0.3339, 0.5688], ["Si", 0.1653, 0.6669, 0.5299], ["Si", 0.3325, 0.0001, 0.5299], ["Si", 0.1665, 0.1668, 0.5305], ["Si", 0.3335, 0.5004, 0.5302], ["Si", 0.4998, 0.8342, 0.5304], ["Si", 0.4996, 0.3329, 0.531], ["Si", 0.6665, 0.6665, 0.5307], ["Si", 0.8319, 0.9991, 0.5306], ["Si", 0.666, 0.1665, 0.5303], ["Si", 0.8325, 0.5003, 0.5302], ["Si", 0.9995, 0.8348, 0.5307], ["Si", 0.9991, 0.3334, 0.5296], ["C", 0.1667, 0.5, 0.5166], ["C", 0.3333, 0.8333, 0.5166], ["C", 0.1667, 1.0, 0.5166], ["C", 0.3333, 0.3333, 0.5166], ["C", 0.5, 0.6667, 0.5166], ["C", 0.5, 0.1667, 0.5166], ["C", 0.6667, 0.5, 0.5166], ["C", 0.8333, 0.8333, 0.5166], ["C", 0.6667, 1.0, 0.5166], ["C", 0.8333, 0.3333, 0.5166], ["C", 0.0, 0.6667, 0.5166], ["C", 0.0, 0.1667, 0.5166], ["Si", 0.1667, 0.5, 0.4763], ["Si", 0.3333, 0.8333, 0.4763], ["Si", 0.1667, 1.0, 0.4763], ["Si", 0.3333, 0.3333, 0.4763], ["Si", 0.5, 0.6667, 0.4763], ["Si", 0.5, 0.1667, 0.4763], ["Si", 0.6667, 0.5, 0.4763], ["Si", 0.8333, 0.8333, 0.4763], ["Si", 0.6667, 1.0, 0.4763], ["Si", 0.8333, 0.3333, 0.4763], ["Si", 0.0, 0.6667, 0.4763], ["Si", 0.0, 0.1667, 0.4763], ["C", 0.1667, 0.6667, 0.4629], ["C", 0.3333, 0.0, 0.4629], ["C", 0.1667, 0.1667, 0.4629], ["C", 0.3333, 0.5, 0.4629], ["C", 0.5, 0.8333, 0.4629], ["C", 0.5, 0.3333, 0.4629], ["C", 0.6667, 0.6667, 0.4629], ["C", 0.8333, 0.0, 0.4629], ["C", 0.6667, 0.1667, 0.4629], ["C", 0.8333, 0.5, 0.4629], ["C", 0.0, 0.8333, 0.4629], ["C", 0.0, 0.3333, 0.4629], ["Si", 0.1667, 0.6667, 0.4227], ["Si", 0.3333, 0.0, 0.4227], ["Si", 0.1667, 0.1667, 0.4227], ["Si", 0.3333, 0.5, 0.4227], ["Si", 0.5, 0.8333, 0.4227], ["Si", 0.5, 0.3333, 0.4227], ["Si", 0.6667, 0.6667, 0.4227], ["Si", 0.8333, 0.0, 0.4227], ["Si", 0.6667, 0.1667, 0.4227], ["Si", 0.8333, 0.5, 0.4227], ["Si", 0.0, 0.8333, 0.4227], ["Si", 0.0, 0.3333, 0.4227], ["C", 1.0, 0.5, 0.4094], ["C", 0.1667, 0.8333, 0.4094], ["C", 0.0, 0.0, 0.4094], ["C", 0.1667, 0.3333, 0.4094], ["C", 0.3333, 0.6667, 0.4094], ["C", 0.3333, 0.1667, 0.4094], ["C", 0.5, 0.5, 0.4094], ["C", 0.6667, 0.8333, 0.4094], ["C", 0.5, 1.0, 0.4094], ["C", 0.6667, 0.3333, 0.4094], ["C", 0.8333, 0.6667, 0.4094], ["C", 0.8333, 0.1667, 0.4094], ["Si", 1.0, 0.5, 0.3691], ["Si", 0.1667, 0.8333, 0.3691], ["Si", 0.0, 0.0, 0.3691], ["Si", 0.1667, 0.3333, 0.3691], ["Si", 0.3333, 0.6667, 0.3691], ["Si", 0.3333, 0.1667, 0.3691], ["Si", 0.5, 0.5, 0.3691], ["Si", 0.6667, 0.8333, 0.3691], ["Si", 0.5, 1.0, 0.3691], ["Si", 0.6667, 0.3333, 0.3691], ["Si", 0.8333, 0.6667, 0.3691], ["Si", 0.8333, 0.1667, 0.3691], ["C", 0.1667, 0.6667, 0.3556], ["C", 0.3333, 0.0, 0.3556], ["C", 0.1667, 0.1667, 0.3556], ["C", 0.3333, 0.5, 0.3556], ["C", 0.5, 0.8333, 0.3556], ["C", 0.5, 0.3333, 0.3556], ["C", 0.6667, 0.6667, 0.3556], ["C", 0.8333, 0.0, 0.3556], ["C", 0.6667, 0.1667, 0.3556], ["C", 0.8333, 0.5, 0.3556], ["C", 0.0, 0.8333, 0.3556], ["C", 0.0, 0.3333, 0.3556], ["H", 0.1667, 0.6667, 0.3329], ["H", 0.3333, 0.0, 0.3329], ["H", 0.1667, 0.1667, 0.3329], ["H", 0.3333, 0.5, 0.3329], ["H", 0.5, 0.8333, 0.3329], ["H", 0.5, 0.3333, 0.3329], ["H", 0.6667, 0.6667, 0.3329], ["H", 0.8333, 0.0, 0.3329], ["H", 0.6667, 0.1667, 0.3329], ["H", 0.8333, 0.5, 0.3329], ["H", 0.0, 0.8333, 0.3329], ["H", 0.0, 0.3333, 0.3329], ["Si", 0.0017, 0.508, 0.0004], ["Si", 0.1701, 0.84, 0.9995], ["Si", 0.0018, 0.0043, 0.0005], ["Si", 0.1729, 0.3435, 0.9976], ["Si", 0.3373, 0.6715, 0.9993], ["Si", 0.3391, 0.1734, 0.9988], ["Si", 0.5056, 0.5014, 0.9994], ["Si", 0.6718, 0.8397, 0.9981], ["Si", 0.5085, 0.0077, 0.999], ["Si", 0.6697, 0.3376, 0.0022], ["Si", 0.8364, 0.6739, 0.0001], ["Si", 0.8353, 0.1742, 0.0005], ["C", 0.1709, 0.6723, 0.0133], ["C", 0.339, 0.0061, 0.0123], ["C", 0.1714, 0.1748, 0.0118], ["C", 0.3384, 0.5048, 0.0126], ["C", 0.5036, 0.8379, 0.0123], ["C", 0.5027, 0.3364, 0.0143], ["C", 0.668, 0.6714, 0.0129], ["C", 0.835, 0.0058, 0.0133], ["C", 0.6699, 0.1719, 0.0147], ["C", 0.835, 0.5052, 0.014], ["C", 0.0036, 0.8383, 0.0145], ["C", 0.0053, 0.3403, 0.0126], ["Si", 0.1676, 0.6678, 0.0533], ["Si", 0.3343, 0.0012, 0.0528], ["Si", 0.1678, 0.1685, 0.0527], ["Si", 0.3341, 0.5006, 0.053], ["Si", 0.5006, 0.834, 0.0528], ["Si", 0.5001, 0.3336, 0.0538], ["Si", 0.6667, 0.6677, 0.053], ["Si", 0.8332, 0.0005, 0.0532], ["Si", 0.6668, 0.167, 0.054], ["Si", 0.8337, 0.5011, 0.0538], ["Si", 0.0006, 0.834, 0.0537], ["Si", 0.0014, 0.3344, 0.0531], ["C", 0.1667, 0.5, 0.0669], ["C", 0.3333, 0.8333, 0.0669], ["C", 0.1667, 1.0, 0.0669], ["C", 0.3333, 0.3333, 0.0669], ["C", 0.5, 0.6667, 0.0669], ["C", 0.5, 0.1667, 0.0669], ["C", 0.6667, 0.5, 0.0669], ["C", 0.8333, 0.8333, 0.0669], ["C", 0.6667, 1.0, 0.0669], ["C", 0.8333, 0.3333, 0.0669], ["C", 0.0, 0.6667, 0.0669], ["C", 0.0, 0.1667, 0.0669], ["Si", 0.1667, 0.5, 0.1072], ["Si", 0.3333, 0.8333, 0.1072], ["Si", 0.1667, 1.0, 0.1072], ["Si", 0.3333, 0.3333, 0.1072], ["Si", 0.5, 0.6667, 0.1072], ["Si", 0.5, 0.1667, 0.1072], ["Si", 0.6667, 0.5, 0.1072], ["Si", 0.8333, 0.8333, 0.1072], ["Si", 0.6667, 1.0, 0.1072], ["Si", 0.8333, 0.3333, 0.1072], ["Si", 0.0, 0.6667, 0.1072], ["Si", 0.0, 0.1667, 0.1072], ["C", 0.1667, 0.6667, 0.1207], ["C", 0.3333, 0.0, 0.1207], ["C", 0.1667, 0.1667, 0.1207], ["C", 0.3333, 0.5, 0.1207], ["C", 0.5, 0.8333, 0.1207], ["C", 0.5, 0.3333, 0.1207], ["C", 0.6667, 0.6667, 0.1207], ["C", 0.8333, 0.0, 0.1207], ["C", 0.6667, 0.1667, 0.1207], ["C", 0.8333, 0.5, 0.1207], ["C", 0.0, 0.8333, 0.1207], ["C", 0.0, 0.3333, 0.1207], ["Si", 0.1667, 0.6667, 0.1608], ["Si", 0.3333, 0.0, 0.1608], ["Si", 0.1667, 0.1667, 0.1608], ["Si", 0.3333, 0.5, 0.1608], ["Si", 0.5, 0.8333, 0.1608], ["Si", 0.5, 0.3333, 0.1608], ["Si", 0.6667, 0.6667, 0.1608], ["Si", 0.8333, 0.0, 0.1608], ["Si", 0.6667, 0.1667, 0.1608], ["Si", 0.8333, 0.5, 0.1608], ["Si", 0.0, 0.8333, 0.1608], ["Si", 0.0, 0.3333, 0.1608], ["C", 1.0, 0.5, 0.1741], ["C", 0.1667, 0.8333, 0.1741], ["C", 0.0, 0.0, 0.1741], ["C", 0.1667, 0.3333, 0.1741], ["C", 0.3333, 0.6667, 0.1741], ["C", 0.3333, 0.1667, 0.1741], ["C", 0.5, 0.5, 0.1741], ["C", 0.6667, 0.8333, 0.1741], ["C", 0.5, 1.0, 0.1741], ["C", 0.6667, 0.3333, 0.1741], ["C", 0.8333, 0.6667, 0.1741], ["C", 0.8333, 0.1667, 0.1741], ["Si", 1.0, 0.5, 0.2144], ["Si", 0.1667, 0.8333, 0.2144], ["Si", 0.0, 0.0, 0.2144], ["Si", 0.1667, 0.3333, 0.2144], ["Si", 0.3333, 0.6667, 0.2144], ["Si", 0.3333, 0.1667, 0.2144], ["Si", 0.5, 0.5, 0.2144], ["Si", 0.6667, 0.8333, 0.2144], ["Si", 0.5, 1.0, 0.2144], ["Si", 0.6667, 0.3333, 0.2144], ["Si", 0.8333, 0.6667, 0.2144], ["Si", 0.8333, 0.1667, 0.2144], ["C", 0.1667, 0.6667, 0.2279], ["C", 0.3333, 0.0, 0.2279], ["C", 0.1667, 0.1667, 0.2279], ["C", 0.3333, 0.5, 0.2279], ["C", 0.5, 0.8333, 0.2279], ["C", 0.5, 0.3333, 0.2279], ["C", 0.6667, 0.6667, 0.2279], ["C", 0.8333, 0.0, 0.2279], ["C", 0.6667, 0.1667, 0.2279], ["C", 0.8333, 0.5, 0.2279], ["C", 0.0, 0.8333, 0.2279], ["C", 0.0, 0.3333, 0.2279], ["H", 0.1667, 0.6667, 0.2507], ["H", 0.3333, 0.0, 0.2507], ["H", 0.1667, 0.1667, 0.2507], ["H", 0.3333, 0.5, 0.2507], ["H", 0.5, 0.8333, 0.2507], ["H", 0.5, 0.3333, 0.2507], ["H", 0.6667, 0.6667, 0.2507], ["H", 0.8333, 0.0, 0.2507], ["H", 0.6667, 0.1667, 0.2507], ["H", 0.8333, 0.5, 0.2507], ["H", 0.0, 0.8333, 0.2507], ["H", 0.0, 0.3333, 0.2507], ["Ga", 0.8789, 0.2367, 0.8965], ["Ga", 0.8047, 0.1219, 0.8044], ["O", 0.7994, 0.5938, 0.8725], ["O", 0.7494, 0.3447, 0.7192], ["O", 0.8422, 0.6831, 0.966], ["O", 0.1469, 0.345, 0.6166], ["O", 0.9893, 0.7028, 0.7103], ["O", 0.321, 0.958, 0.8213], ["O", 0.5353, 0.0237, 0.9648], ["N", 0.7267, 0.9438, 0.7826], ["Ge", 0.8776, 0.7107, 0.739], ["Ge", 0.6786, 0.1671, 0.9441], ["O", 0.5281, 0.5519, 0.8606], ["O", 0.6964, 0.7435, 0.9055], ["O", 0.9174, 0.357, 0.7969], ["O", 0.4942, 0.8298, 0.8263], ["O", 0.033, 0.8637, 0.8042], ["O", 0.3372, 0.6681, 0.9643], ["O", 0.6872, 0.3337, 0.6187], ["Ge", 0.5416, 0.5697, 0.9009], ["O", 0.4012, 0.5273, 0.7234], ["Ga", 0.296, 0.3271, 0.7517], ["O", 0.9951, 0.9943, 0.9665], ["O", 0.5541, 0.4238, 0.9132], ["O", 0.5487, 0.0811, 0.765], ["O", 0.1131, 0.6569, 0.6655], ["Ge", 0.5619, 0.5644, 0.7057], ["O", 0.5181, 0.3844, 0.6935], ["O", 0.5235, 0.0225, 0.7151], ["Ge", 0.5519, 0.7923, 0.7931], ["Ga", 0.1008, 0.0718, 0.8904], ["O", 0.8487, 0.6757, 0.6193], ["O", 0.9871, 0.4922, 0.6179], ["N", 0.6609, 0.6795, 0.6755], ["O", 0.6744, 0.8442, 0.9637], ["O", 0.1286, 0.5245, 0.9172], ["Ga", 0.9411, 0.6065, 0.6407], ["O", 0.045, 0.213, 0.8849], ["O", 0.5686, 0.2974, 0.8605], ["Ge", 0.0303, 0.2737, 0.8478], ["O", 0.2868, 0.1438, 0.8962], ["O", 0.3154, 0.1421, 0.6197], ["O", 0.9537, 0.9271, 0.9173], ["O", 0.1672, 0.8393, 0.6188], ["Ge", 0.0237, 0.1981, 0.638], ["O", 0.9265, 0.8909, 0.7462], ["O", 0.6389, 0.8097, 0.6193], ["Ga", 0.7731, 0.915, 0.9312], ["N", 0.8308, 0.4613, 0.6688], ["O", 0.3853, 0.62, 0.6667], ["N", 0.1925, 0.4282, 0.8316], ["Ge", 0.5413, 0.9998, 0.6783], ["O", 0.4727, 0.0127, 0.6182], ["O", 0.3141, 0.6696, 0.6164], ["O", 0.1354, 0.1981, 0.7159], ["O", 0.6803, 0.9708, 0.6687], ["Ge", 0.4086, 0.9167, 0.749], ["Ga", 0.9032, 0.5288, 0.7959], ["Ga", 0.9503, 0.5119, 0.7018], ["O", 0.8279, 0.1891, 0.9662], ["O", 0.5458, 0.192, 0.9236], ["Ga", 0.8052, 0.296, 0.6428], ["O", 0.5093, 0.4802, 0.9649], ["O", 0.8359, 0.349, 0.9214], ["O", 0.7596, 0.7634, 0.8281], ["Ga", 0.388, 0.5377, 0.8339], ["O", 0.9783, 0.6888, 0.9186], ["O", 0.2464, 0.9012, 0.7634], ["Ge", 0.7425, 0.8664, 0.6864], ["Ge", 0.2906, 0.6936, 0.6518], ["O", 0.912, 0.6075, 0.7623], ["O", 0.6749, 0.849, 0.7217], ["O", 0.1833, 0.3661, 0.9622], ["O", 0.0817, 0.4601, 0.7127], ["O", 0.6134, 0.1863, 0.668], ["Ge", 0.3063, 0.9921, 0.6392], ["Ga", 0.0049, 0.8371, 0.9495], ["O", 0.4943, 0.6097, 0.8016], ["Ge", 0.9757, 0.529, 0.93], ["Ga", 0.9441, 0.9313, 0.828], ["Ga", 0.5432, 0.6479, 0.6428], ["O", 0.6635, 0.3301, 0.9665], ["O", 0.1652, 0.8452, 0.9652], ["Ga", 0.1909, 0.8225, 0.6935], ["O", 0.7493, 0.4778, 0.8208], ["N", 0.3643, 0.8814, 0.6641], ["Ga", 0.9993, 0.2561, 0.7074], ["O", 0.8453, 0.1787, 0.618], ["O", 0.1643, 0.2182, 0.6604], ["Ge", 0.8061, 0.9643, 0.7472], ["N", 0.2186, 0.9949, 0.677], ["O", 0.356, 0.1905, 0.964], ["N", 0.8928, 0.3166, 0.8608], ["O", 0.9906, 0.0328, 0.6196], ["Ge", 0.7091, 0.5961, 0.8423], ["O", 0.4949, 0.4969, 0.619], ["O", 0.4267, 0.7723, 0.765], ["Ge", 0.1223, 0.0871, 0.6859], ["Ga", 0.2695, 0.5894, 0.7328], ["Ge", 0.5122, 0.3272, 0.946], ["Ga", 0.4582, 0.1586, 0.8864], ["Ge", 0.1807, 0.8444, 0.7981], ["O", 0.9391, 0.2529, 0.6667], ["Ga", 0.7284, 0.3111, 0.8456], ["O", 0.2054, 0.4666, 0.7638], ["O", 0.2877, 0.7684, 0.7212], ["O", 0.0021, 0.9158, 0.8654], ["Ge", 0.4828, 0.9841, 0.8362], ["Ge", 0.259, 0.524, 0.9402], ["O", 0.1081, 0.6474, 0.8037], ["Ga", 0.1257, 0.4704, 0.7975], ["O", 0.7466, 0.0699, 0.9174], ["O", 0.6932, 0.5972, 0.7321], ["N", 0.9516, 0.1141, 0.825], ["O", 0.4745, 0.0038, 0.8723], ["Ga", 0.6902, 0.1659, 0.7376], ["O", 0.9293, 0.9692, 0.6844], ["O", 0.6517, 0.1341, 0.8226], ["N", 0.8566, 0.1481, 0.7356], ["Ga", 0.8887, 0.7624, 0.8917], ["O", 0.38, 0.5547, 0.912], ["O", 0.0009, 0.5214, 0.9663], ["Ge", 0.6577, 0.3508, 0.6872]]}, "structure_after_r2scan": {"lattice_angstrom": [[9.228, 5.328, 0.0], [-9.228, 5.328, 0.0], [0.0, 0.0, 46.964]], "sites_fractional": [["Si", 0.9987, 0.4992, 0.5828], ["Si", 0.1667, 0.8342, 0.5835], ["Si", 0.9982, 0.0048, 0.5854], ["Si", 0.1655, 0.3361, 0.5829], ["Si", 0.3301, 0.6664, 0.582], ["Si", 0.3314, 0.1626, 0.585], ["Si", 0.4991, 0.4967, 0.5841], ["Si", 0.6606, 0.8271, 0.5851], ["Si", 0.4965, 0.0017, 0.5837], ["Si", 0.6713, 0.3347, 0.585], ["Si", 0.8332, 0.6683, 0.5838], ["Si", 0.8331, 0.1659, 0.5825], ["C", 0.1637, 0.6667, 0.5697], ["C", 0.3308, 0.999, 0.5695], ["C", 0.1667, 0.1678, 0.571], ["C", 0.3332, 0.5001, 0.57], ["C", 0.4983, 0.8344, 0.5706], ["C", 0.5, 0.3295, 0.5717], ["C", 0.6654, 0.6646, 0.5703], ["C", 0.8291, 0.9966, 0.571], ["C", 0.6663, 0.1663, 0.5708], ["C", 0.8329, 0.5016, 0.57], ["C", 0.9997, 0.8371, 0.5716], ["C", 0.998, 0.3329, 0.5692], ["Si", 0.166, 0.6669, 0.5298], ["Si", 0.3329, 1.0, 0.5299], ["Si", 0.1671, 0.1667, 0.5305], ["Si", 0.3336, 0.4999, 0.53], ["Si", 0.5003, 0.834, 0.5303], ["Si", 0.5002, 0.3325, 0.5308], ["Si", 0.6667, 0.6665, 0.5303], ["Si", 0.8325, 0.999, 0.5305], ["Si", 0.6667, 0.1667, 0.5303], ["Si", 0.833, 0.5004, 0.5301], ["Si", 0.0002, 0.8347, 0.5306], ["Si", 0.9997, 0.3335, 0.5296], ["C", 0.1667, 0.5, 0.5166], ["C", 0.3333, 0.8333, 0.5166], ["C", 0.1667, 1.0, 0.5166], ["C", 0.3333, 0.3333, 0.5166], ["C", 0.5, 0.6667, 0.5166], ["C", 0.5, 0.1667, 0.5166], ["C", 0.6667, 0.5, 0.5166], ["C", 0.8333, 0.8333, 0.5166], ["C", 0.6667, 1.0, 0.5166], ["C", 0.8333, 0.3333, 0.5166], ["C", 0.0, 0.6667, 0.5166], ["C", 0.0, 0.1667, 0.5166], ["Si", 0.1667, 0.5, 0.4763], ["Si", 0.3333, 0.8333, 0.4763], ["Si", 0.1667, 1.0, 0.4763], ["Si", 0.3333, 0.3333, 0.4763], ["Si", 0.5, 0.6667, 0.4763], ["Si", 0.5, 0.1667, 0.4763], ["Si", 0.6667, 0.5, 0.4763], ["Si", 0.8333, 0.8333, 0.4763], ["Si", 0.6667, 1.0, 0.4763], ["Si", 0.8333, 0.3333, 0.4763], ["Si", 0.0, 0.6667, 0.4763], ["Si", 0.0, 0.1667, 0.4763], ["C", 0.1667, 0.6667, 0.4629], ["C", 0.3333, 0.0, 0.4629], ["C", 0.1667, 0.1667, 0.4629], ["C", 0.3333, 0.5, 0.4629], ["C", 0.5, 0.8333, 0.4629], ["C", 0.5, 0.3333, 0.4629], ["C", 0.6667, 0.6667, 0.4629], ["C", 0.8333, 0.0, 0.4629], ["C", 0.6667, 0.1667, 0.4629], ["C", 0.8333, 0.5, 0.4629], ["C", 0.0, 0.8333, 0.4629], ["C", 0.0, 0.3333, 0.4629], ["Si", 0.1667, 0.6667, 0.4227], ["Si", 0.3333, 0.0, 0.4227], ["Si", 0.1667, 0.1667, 0.4227], ["Si", 0.3333, 0.5, 0.4227], ["Si", 0.5, 0.8333, 0.4227], ["Si", 0.5, 0.3333, 0.4227], ["Si", 0.6667, 0.6667, 0.4227], ["Si", 0.8333, 0.0, 0.4227], ["Si", 0.6667, 0.1667, 0.4227], ["Si", 0.8333, 0.5, 0.4227], ["Si", 0.0, 0.8333, 0.4227], ["Si", 0.0, 0.3333, 0.4227], ["C", 1.0, 0.5, 0.4094], ["C", 0.1667, 0.8333, 0.4094], ["C", 0.0, 0.0, 0.4094], ["C", 0.1667, 0.3333, 0.4094], ["C", 0.3333, 0.6667, 0.4094], ["C", 0.3333, 0.1667, 0.4094], ["C", 0.5, 0.5, 0.4094], ["C", 0.6667, 0.8333, 0.4094], ["C", 0.5, 1.0, 0.4094], ["C", 0.6667, 0.3333, 0.4094], ["C", 0.8333, 0.6667, 0.4094], ["C", 0.8333, 0.1667, 0.4094], ["Si", 1.0, 0.5, 0.3691], ["Si", 0.1667, 0.8333, 0.3691], ["Si", 0.0, 0.0, 0.3691], ["Si", 0.1667, 0.3333, 0.3691], ["Si", 0.3333, 0.6667, 0.3691], ["Si", 0.3333, 0.1667, 0.3691], ["Si", 0.5, 0.5, 0.3691], ["Si", 0.6667, 0.8333, 0.3691], ["Si", 0.5, 1.0, 0.3691], ["Si", 0.6667, 0.3333, 0.3691], ["Si", 0.8333, 0.6667, 0.3691], ["Si", 0.8333, 0.1667, 0.3691], ["C", 0.1667, 0.6667, 0.3556], ["C", 0.3333, 0.0, 0.3556], ["C", 0.1667, 0.1667, 0.3556], ["C", 0.3333, 0.5, 0.3556], ["C", 0.5, 0.8333, 0.3556], ["C", 0.5, 0.3333, 0.3556], ["C", 0.6667, 0.6667, 0.3556], ["C", 0.8333, 0.0, 0.3556], ["C", 0.6667, 0.1667, 0.3556], ["C", 0.8333, 0.5, 0.3556], ["C", 0.0, 0.8333, 0.3556], ["C", 0.0, 0.3333, 0.3556], ["H", 0.1667, 0.6667, 0.3329], ["H", 0.3333, 0.0, 0.3329], ["H", 0.1667, 0.1667, 0.3329], ["H", 0.3333, 0.5, 0.3329], ["H", 0.5, 0.8333, 0.3329], ["H", 0.5, 0.3333, 0.3329], ["H", 0.6667, 0.6667, 0.3329], ["H", 0.8333, 0.0, 0.3329], ["H", 0.6667, 0.1667, 0.3329], ["H", 0.8333, 0.5, 0.3329], ["H", 0.0, 0.8333, 0.3329], ["H", 0.0, 0.3333, 0.3329], ["Si", 0.0017, 0.5037, 0.0006], ["Si", 0.1714, 0.8379, 0.9999], ["Si", 0.998, 0.0004, 0.0003], ["Si", 0.1728, 0.3393, 0.998], ["Si", 0.3365, 0.6675, 0.9993], ["Si", 0.3384, 0.1682, 0.9989], ["Si", 0.5057, 0.4975, 0.999], ["Si", 0.6695, 0.8345, 0.9986], ["Si", 0.5086, 0.0037, 0.9992], ["Si", 0.6703, 0.334, 0.002], ["Si", 0.8358, 0.6699, 0.0001], ["Si", 0.8355, 0.1708, 0.0011], ["C", 0.1702, 0.669, 0.013], ["C", 0.3394, 0.0027, 0.0126], ["C", 0.1692, 0.169, 0.0112], ["C", 0.3387, 0.5013, 0.0124], ["C", 0.502, 0.8337, 0.0124], ["C", 0.5024, 0.3325, 0.014], ["C", 0.6675, 0.6671, 0.0128], ["C", 0.8335, 0.002, 0.0135], ["C", 0.6698, 0.1688, 0.0146], ["C", 0.835, 0.502, 0.0137], ["C", 0.0029, 0.836, 0.0139], ["C", 0.0053, 0.3369, 0.0127], ["Si", 0.1676, 0.6674, 0.0533], ["Si", 0.3349, 0.0008, 0.053], ["Si", 0.1673, 0.1674, 0.0527], ["Si", 0.3346, 0.5003, 0.0529], ["Si", 0.5004, 0.8333, 0.053], ["Si", 0.5003, 0.3332, 0.0537], ["Si", 0.6665, 0.6668, 0.0531], ["Si", 0.8331, 0.0001, 0.0535], ["Si", 0.6669, 0.1668, 0.054], ["Si", 0.8337, 0.5006, 0.0537], ["Si", 0.0006, 0.8339, 0.0536], ["Si", 0.0016, 0.3341, 0.0532], ["C", 0.1667, 0.5, 0.0669], ["C", 0.3333, 0.8333, 0.0669], ["C", 0.1667, 1.0, 0.0669], ["C", 0.3333, 0.3333, 0.0669], ["C", 0.5, 0.6667, 0.0669], ["C", 0.5, 0.1667, 0.0669], ["C", 0.6667, 0.5, 0.0669], ["C", 0.8333, 0.8333, 0.0669], ["C", 0.6667, 1.0, 0.0669], ["C", 0.8333, 0.3333, 0.0669], ["C", 0.0, 0.6667, 0.0669], ["C", 0.0, 0.1667, 0.0669], ["Si", 0.1667, 0.5, 0.1072], ["Si", 0.3333, 0.8333, 0.1072], ["Si", 0.1667, 1.0, 0.1072], ["Si", 0.3333, 0.3333, 0.1072], ["Si", 0.5, 0.6667, 0.1072], ["Si", 0.5, 0.1667, 0.1072], ["Si", 0.6667, 0.5, 0.1072], ["Si", 0.8333, 0.8333, 0.1072], ["Si", 0.6667, 1.0, 0.1072], ["Si", 0.8333, 0.3333, 0.1072], ["Si", 0.0, 0.6667, 0.1072], ["Si", 0.0, 0.1667, 0.1072], ["C", 0.1667, 0.6667, 0.1207], ["C", 0.3333, 0.0, 0.1207], ["C", 0.1667, 0.1667, 0.1207], ["C", 0.3333, 0.5, 0.1207], ["C", 0.5, 0.8333, 0.1207], ["C", 0.5, 0.3333, 0.1207], ["C", 0.6667, 0.6667, 0.1207], ["C", 0.8333, 0.0, 0.1207], ["C", 0.6667, 0.1667, 0.1207], ["C", 0.8333, 0.5, 0.1207], ["C", 0.0, 0.8333, 0.1207], ["C", 0.0, 0.3333, 0.1207], ["Si", 0.1667, 0.6667, 0.1608], ["Si", 0.3333, 0.0, 0.1608], ["Si", 0.1667, 0.1667, 0.1608], ["Si", 0.3333, 0.5, 0.1608], ["Si", 0.5, 0.8333, 0.1608], ["Si", 0.5, 0.3333, 0.1608], ["Si", 0.6667, 0.6667, 0.1608], ["Si", 0.8333, 0.0, 0.1608], ["Si", 0.6667, 0.1667, 0.1608], ["Si", 0.8333, 0.5, 0.1608], ["Si", 0.0, 0.8333, 0.1608], ["Si", 0.0, 0.3333, 0.1608], ["C", 1.0, 0.5, 0.1741], ["C", 0.1667, 0.8333, 0.1741], ["C", 0.0, 0.0, 0.1741], ["C", 0.1667, 0.3333, 0.1741], ["C", 0.3333, 0.6667, 0.1741], ["C", 0.3333, 0.1667, 0.1741], ["C", 0.5, 0.5, 0.1741], ["C", 0.6667, 0.8333, 0.1741], ["C", 0.5, 1.0, 0.1741], ["C", 0.6667, 0.3333, 0.1741], ["C", 0.8333, 0.6667, 0.1741], ["C", 0.8333, 0.1667, 0.1741], ["Si", 1.0, 0.5, 0.2144], ["Si", 0.1667, 0.8333, 0.2144], ["Si", 0.0, 0.0, 0.2144], ["Si", 0.1667, 0.3333, 0.2144], ["Si", 0.3333, 0.6667, 0.2144], ["Si", 0.3333, 0.1667, 0.2144], ["Si", 0.5, 0.5, 0.2144], ["Si", 0.6667, 0.8333, 0.2144], ["Si", 0.5, 1.0, 0.2144], ["Si", 0.6667, 0.3333, 0.2144], ["Si", 0.8333, 0.6667, 0.2144], ["Si", 0.8333, 0.1667, 0.2144], ["C", 0.1667, 0.6667, 0.2279], ["C", 0.3333, 0.0, 0.2279], ["C", 0.1667, 0.1667, 0.2279], ["C", 0.3333, 0.5, 0.2279], ["C", 0.5, 0.8333, 0.2279], ["C", 0.5, 0.3333, 0.2279], ["C", 0.6667, 0.6667, 0.2279], ["C", 0.8333, 0.0, 0.2279], ["C", 0.6667, 0.1667, 0.2279], ["C", 0.8333, 0.5, 0.2279], ["C", 0.0, 0.8333, 0.2279], ["C", 0.0, 0.3333, 0.2279], ["H", 0.1667, 0.6667, 0.2507], ["H", 0.3333, 0.0, 0.2507], ["H", 0.1667, 0.1667, 0.2507], ["H", 0.3333, 0.5, 0.2507], ["H", 0.5, 0.8333, 0.2507], ["H", 0.5, 0.3333, 0.2507], ["H", 0.6667, 0.6667, 0.2507], ["H", 0.8333, 0.0, 0.2507], ["H", 0.6667, 0.1667, 0.2507], ["H", 0.8333, 0.5, 0.2507], ["H", 0.0, 0.8333, 0.2507], ["H", 0.0, 0.3333, 0.2507], ["Ga", 0.8885, 0.2143, 0.8964], ["Ga", 0.7913, 0.0466, 0.8061], ["O", 0.8113, 0.5557, 0.8752], ["O", 0.7429, 0.3008, 0.7224], ["O", 0.8416, 0.6775, 0.9658], ["O", 0.1495, 0.3393, 0.6174], ["O", 0.0076, 0.6897, 0.7079], ["O", 0.3257, 0.9325, 0.8208], ["O", 0.5359, 0.0164, 0.9649], ["N", 0.7176, 0.8834, 0.7817], ["Ge", 0.8966, 0.6836, 0.7375], ["Ge", 0.6812, 0.1505, 0.9436], ["O", 0.5218, 0.5125, 0.8624], ["O", 0.7021, 0.7129, 0.9055], ["O", 0.936, 0.3384, 0.795], ["O", 0.499, 0.805, 0.825], ["O", 0.0263, 0.798, 0.8054], ["O", 0.3359, 0.6615, 0.9642], ["O", 0.7011, 0.3431, 0.6196], ["Ge", 0.5417, 0.5502, 0.9022], ["O", 0.4119, 0.5014, 0.7221], ["Ga", 0.2899, 0.3201, 0.7407], ["O", 0.9808, 0.9845, 0.9654], ["O", 0.5362, 0.3906, 0.9125], ["O", 0.5505, 0.031, 0.7663], ["O", 0.1311, 0.6366, 0.6668], ["Ge", 0.5824, 0.5471, 0.7042], ["O", 0.5276, 0.3625, 0.6944], ["O", 0.5269, 0.9925, 0.7154], ["Ge", 0.5379, 0.7435, 0.7925], ["Ga", 0.1063, 0.0353, 0.889], ["O", 0.8385, 0.6717, 0.619], ["O", 0.9935, 0.4946, 0.6179], ["N", 0.6784, 0.6611, 0.6737], ["O", 0.6723, 0.8365, 0.964], ["O", 0.1307, 0.5057, 0.9173], ["Ga", 0.8931, 0.5629, 0.6378], ["O", 0.0463, 0.1735, 0.8839], ["O", 0.5982, 0.3031, 0.8561], ["Ge", 0.0271, 0.2197, 0.8469], ["O", 0.2963, 0.1277, 0.8878], ["O", 0.3219, 0.1389, 0.62], ["O", 0.9645, 0.9073, 0.9173], ["O", 0.1763, 0.8372, 0.6188], ["Ge", 0.0259, 0.1908, 0.6379], ["O", 0.9351, 0.8599, 0.7461], ["O", 0.6441, 0.806, 0.6193], ["Ga", 0.8188, 0.9352, 0.9396], ["N", 0.8337, 0.4389, 0.6703], ["O", 0.4068, 0.6151, 0.6669], ["N", 0.1922, 0.3669, 0.8295], ["Ge", 0.5468, 0.9782, 0.6783], ["O", 0.4847, 0.0143, 0.6183], ["O", 0.3198, 0.658, 0.6162], ["O", 0.1476, 0.1821, 0.7168], ["O", 0.6898, 0.9527, 0.6699], ["Ge", 0.408, 0.882, 0.7479], ["Ga", 0.9302, 0.5119, 0.7946], ["Ga", 0.9962, 0.5122, 0.6945], ["O", 0.8298, 0.1799, 0.9665], ["O", 0.5527, 0.1766, 0.9223], ["Ga", 0.7926, 0.2693, 0.6436], ["O", 0.5106, 0.4724, 0.9643], ["O", 0.8413, 0.3298, 0.9198], ["O", 0.7499, 0.6947, 0.83], ["Ga", 0.3843, 0.4823, 0.8355], ["O", 0.9831, 0.67, 0.9194], ["O", 0.2509, 0.8742, 0.7631], ["Ge", 0.753, 0.8458, 0.6857], ["Ge", 0.304, 0.6793, 0.6516], ["O", 0.935, 0.5816, 0.76], ["O", 0.6773, 0.8093, 0.7207], ["O", 0.1845, 0.3567, 0.9625], ["O", 0.091, 0.434, 0.7134], ["O", 0.6184, 0.1665, 0.6689], ["Ge", 0.3195, 0.9876, 0.6376], ["Ga", 0.0078, 0.8165, 0.9488], ["O", 0.4702, 0.5621, 0.8015], ["Ge", 0.9769, 0.5079, 0.9299], ["Ga", 0.9314, 0.8639, 0.829], ["Ga", 0.5587, 0.6403, 0.6414], ["O", 0.6659, 0.3232, 0.966], ["O", 0.1714, 0.8482, 0.9655], ["Ga", 0.2051, 0.8128, 0.6913], ["O", 0.7782, 0.4497, 0.8197], ["N", 0.3727, 0.8678, 0.6629], ["Ga", 0.9911, 0.2264, 0.7076], ["O", 0.8469, 0.1711, 0.6183], ["O", 0.1634, 0.2133, 0.6623], ["Ge", 0.8064, 0.9215, 0.7469], ["N", 0.2342, 0.9885, 0.6761], ["O", 0.3553, 0.1794, 0.9637], ["N", 0.8969, 0.2724, 0.8591], ["O", 0.9948, 0.027, 0.6203], ["Ge", 0.7036, 0.5268, 0.846], ["O", 0.4974, 0.4875, 0.6183], ["O", 0.4154, 0.7263, 0.7632], ["Ge", 0.1323, 0.0725, 0.6842], ["Ga", 0.2789, 0.5714, 0.7331], ["Ge", 0.5135, 0.316, 0.947], ["Ga", 0.4801, 0.1639, 0.8848], ["Ge", 0.1899, 0.8097, 0.7979], ["O", 0.9357, 0.234, 0.6678], ["Ga", 0.748, 0.2818, 0.8411], ["O", 0.2163, 0.4217, 0.7614], ["O", 0.2923, 0.7441, 0.7199], ["O", 0.0015, 0.8726, 0.8659], ["Ge", 0.4899, 0.961, 0.8346], ["Ge", 0.2638, 0.5146, 0.9409], ["O", 0.1384, 0.6187, 0.8012], ["Ga", 0.1348, 0.4269, 0.7966], ["O", 0.7627, 0.0555, 0.9192], ["O", 0.7109, 0.5695, 0.7304], ["N", 0.9449, 0.0532, 0.8251], ["O", 0.5038, 0.0131, 0.8695], ["Ga", 0.6926, 0.1272, 0.7395], ["O", 0.94, 0.9607, 0.6878], ["O", 0.6612, 0.1027, 0.8195], ["N", 0.858, 0.1075, 0.7365], ["Ga", 0.8807, 0.7287, 0.893], ["O", 0.3833, 0.5438, 0.9124], ["O", 0.9997, 0.511, 0.9662], ["Ge", 0.6691, 0.326, 0.6914]]}, "definitions": "The barrier for holes is the channel's valence edge less the insulator's, and that for electrons is the insulator's conduction edge less the channel's. By our own rule, the glass's valence edge passes over one filled level for every 20 anions, which in oxides usually puts it 0.2 to 0.7 eV under the highest, and with nitrogen can put it further. Its conduction edge passes over up to as many empty levels that are spread over fewer than ten atoms.", "notes_on_the_results": {"known_limit": "Against 12 measured cases on GaN and SiC, ten of this method's conduction edges were within about 0.8 eV, as often high as low. MgO's was about 3 eV too low, and that of an oxide of Al and Ti 1.5 eV too high. So a change in the barrier for electrons between insulators was no better than predicting none. "}, "run_times": ["r²SCAN and HSE06 on the channel's crystal (8 atoms): 8 s on 16 vCPUs (Intel Xeon).", "melt, quench and vibrations of the glass with PET-MAD, 6 runs (117 atoms): 1,190 to 2,198 s each on 4 vCPUs (AMD EPYC, Intel Xeon).", "r²SCAN relaxation of the glass in the DFT code, 6 runs (117 atoms): 355 to 1,028 s each on 16 vCPUs (Intel Xeon).", "levels of the glass in the DFT code, once with HSE06 and twice with dielectric-dependent PBE0, 6 runs (117 atoms): 495 to 1,225 s each on 16 vCPUs (Intel Xeon).", "melt and quench of the insulator on the channel with PET-MAD, 10 runs (291 atoms): 670 to 5,398 s each on 16 vCPUs (AMD EPYC, Intel Xeon).", "r²SCAN relaxation of the stack in the DFT code, 10 runs (387 atoms): 245 to 1,407 s each on 16 vCPUs (Intel Xeon)."]}